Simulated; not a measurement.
{"formula": "Li2ZnGeBr6", "space_group": "P1", "property": "effective masses", "method": {"name": "r²SCAN+rVV10 without spin–orbit coupling or phonons, as the bare bands' conductivity masses, averaged over each edge's carriers at 300 K", "program": "The DFT code and BoltzTraP2 26.3.1", "known_error": "In our tests against HSE06 with spin–orbit coupling, r²SCAN's mean masses were 8% off for the electrons of 12 semiconductors and 13% off for the holes of nine, which were mostly too light."}, "notes": ["A carrier's mass is the harmonic mean over directions.", "The distance to the next band is the least at one k-point, among the states within 0.1 eV of the edge.", "Coordinates of k are in the reciprocal axes of the conventional cell.", "The remaining notes are on the crystal's structure and ground state.", "The gap of a halide in r²SCAN+rVV10 is typically 25 to 35% too narrow, by our tests."], "structure": {"cell": {"a": 6.954, "b": 6.916, "c": 6.849, "alpha": 99.72, "beta": 101.48, "gamma": 119.59}, "sites": [["Li", "1a", 0, 0, 0], ["Li", "1a", 0.4596, 0.8193, 0.3277], ["Zn", "1a", 0.2639, 0.2646, 0.6793], ["Ge", "1a", 0.8189, 0.4588, 0.3108], ["Br", "1a", 0.043, 0.6797, 0.0783], ["Br", "1a", 0.2423, 0.5713, 0.5758], ["Br", "1a", 0.3835, 0.392, 0.0687], ["Br", "1a", 0.5441, 0.2075, 0.5815], ["Br", "1a", 0.6949, 0.0495, 0.0968], ["Br", "1a", 0.8858, 0.9107, 0.5987]], "relaxed_in": "r²SCAN+rVV10", "starting_structure": "a calculated one from the Alexandria database"}, "values": {"electron_mass_mₑ": 0.95, "electron_masses_by_direction_mₑ": {"at 7° from [111]": 0.42, "at 19° from [01−1]": 2.1, "at 10° from [10−1]": 3.6}, "electron_density_of_states_mass_mₑ": 2.0, "effective_density_of_conduction_states_at_300_K_per_cm3": 7.2e+19, "conduction_bottom_at": "near k = (0.26, −0.59, 0.34)", "distance_to_the_next_conduction_band_eV": 0.46, "hole_mass_mₑ": 1.8, "hole_masses_by_direction_mₑ": {"at 9° from [111]": 0.99, "at 17° from [01−1]": 2.7, "at 11° from [1−1−1]": 3.8}, "hole_density_of_states_mass_mₑ": 3.4, "effective_density_of_valence_states_at_300_K_per_cm3": 1.6e+20, "valence_top_at": "near k = (0.25, 0.01, 0.18)", "distance_to_the_next_valence_band_eV": 0.71}, "ground_state": {"method": "r²SCAN+rVV10", "program": "dft", "energy_above_hull_meV_per_atom": 27, "magnetic_order": "none"}, "run_times": {"this_property": ["r²SCAN+rVV10 single point with band energies, 5 runs (10 atoms, 48 k-points): from 9 s (bands at 265 k-points) to 25 s (bands at 282 k-points) on 16 vCPUs, summing to 85 s.", "r²SCAN+rVV10 single point with band energies (10 atoms, 48 k-points, bands at 2 k-points): 12 s on 4 vCPUs (Intel Xeon).", "BoltzTraP2, band interpolation and Boltzmann transport (10 atoms, 3 bands, 619 irreducible k-points): 10 s on 4 vCPUs (AMD EPYC).", "Together these used 24 vCPU-minutes."]}}